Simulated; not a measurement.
{"formula": "YScCu4", "space_group": "Immm", "property": "optical response and colour of a metal", "method": {"name": "r²SCAN", "program": "dft", "known_error": "In our tests on 21 metals, its reflectance near 633 nm missed the measured one by 4 percentage points in the median, but by 19 to 28 in copper, TiN and AuAl₂, and in an earlier test by 38 in VN."}, "notes": ["The spectrum is that of independent particles, without local fields or spin–orbit coupling. The free electrons' damping isn't calculated, but taken as 0.1 eV. The transitions between bands are smeared by 0.1 eV, and their lifetimes, which would smooth peaks and dips, are left out.", "A reflectance is a flat surface's at normal incidence, and the colour is that of its mirror reflection in daylight. They and ε are means over polarisations. The film is free-standing and has that mean ε, and the sunlight is AM1.5G. The sphere is far smaller than the wavelength, and a value for a range is a mean over photon energy. The dip is the lowest clear local minimum from 390 to 750 nm, and its place is only rough.", "r²SCAN puts the filled d bands of Cu too high, so any transitions from them begin too low, in a true metal by some tenths of an eV.", "The lowest plasmon is taken as the first energy at which ε₁ rises through zero with an ε₂ under 2, or under 5 if that zero is sharp. The strongest peak of energy loss can lie far higher. Over 8 eV ε₁ often grazes zero, so the plasmon can be many eV wide, and another zero could have counted. Its energy hasn't been tested against measurement."], "values": {"unscreened_plasma_energy_of_free_electrons_eV": 5.06, "least_unscreened_plasma_energy_over_polarisations_eV": 4.01, "polarisation_of_plasmon_and_onset": "along a", "lowest_plasmon_eV": 12.39, "interband_onset_eV": null, "reflectance_percent": {"450 nm": 44, "550 nm": 61, "633 nm": 77, "650 nm": 78}, "permittivity_at_633_nm": {"ε1": -12, "ε2": 8.0}, "dip_in_reflectance": {"wavelength_nm": 490, "reflectance_percent": 39}, "interband_ε2": {"0.5 eV": 91, "0.75 eV": 64, "1 eV": 39, "1.25 eV": 28, "1.5 eV": 18, "2 eV": 7.1, "3 eV": 10, "5 eV": 6.1}, "plasmonic_quality_−ε1/ε2_at_633_nm": 1.5, "colour_CIELAB": {"L*": 82, "a*": 11, "b*": 18, "C*": 22}, "sunlight_absorbed_by_an_opaque_piece_percent": 30, "daylight_through_a_10_nm_film_percent": 49, "width_of_hyperbolic_range_eV": 0.0, "absorption_of_a_small_sphere_in_water_um2_per_um3": {"400 to 700 nm": 27, "700 to 1350 nm": 3.2}, "mean_interband_ε2_from_800_to_2500_nm": 45}, "structure": {"cell": {"a": 4.108, "b": 6.729, "c": 7.322}, "sites": [["Y", "2a", 0, 0, 0], ["Sc", "2d", 0.5, 0, 0.5], ["Cu", "8l", 0, 0.2337, 0.335]], "relaxed_in": "r²SCAN", "starting_structure": "a calculated one from the Alexandria database"}, "ground_state": {"method": "r²SCAN", "program": "dft", "energy_above_hull_meV_per_atom": 49, "magnetic_order": "none"}, "notes_on_the_results": {"notes": ["The free electrons' plasma energy is 5.06 eV (5.7 along a, 4.0 along b and 5.3 along c). The plasmon is given for light polarised along a, where the crystal conducts best. That polarisation's ε₁ first rises through zero at 2.51 eV, but with an ε₂ of 6.7 that is too damped to count as a plasmon. The lowest zero that is sharp, or has little loss, is the plasmon at 12.39 eV.", "Up to 8 eV, the mean ε₂ of the transitions between bands has local peaks of 10 at 3.0 eV and 5.3 at 6.2 eV. For light polarised along a, the ε₂ of the transitions between bands is already over 1 at 0.3 eV, the lowest energy that is looked at, so no onset is given. A clear window, in which it stays under 1 just above the plasmon, is looked for only where the plasmon lies under 5 eV.", "At 633 nm, by axis, ε is −13 + 5.9i along a, −12 + 13i along b and −12 + 5.0i along c. Depending on the polarisation, it reflects 81% along a, 69% along b and 81% along c, a contrast of 12 points.", "Between 0.5 and 5 eV, a small sphere of it in water absorbs with its most prominent peak at 2.32 eV, where its cross-section for each volume is 47 μm² per μm³ and ε is −3.3 + 4.1i for the polarisation that absorbs most. By 5 eV that cross-section has risen further, to 83. The sphere's plasmon needs ε₁ near −3.5 and a small ε₂.", "From 2.52 eV to 2.91 eV, ε₁ is negative for one polarisation and positive for another, and that is the widest of several such stretches. But to count as hyperbolic it has to be larger in size than ε₂ in both, and no such range is 0.05 eV wide. Within that stretch it comes nearest at 2.60 eV, where ε is 0.63 + 8.4i along a, −2.0 + 11i along b and 0.42 + 7.2i along c."]}, "run_times": {"this_property": ["r²SCAN single point with independent-particle optics (6 atoms, 576 k-points, 288-point k-mesh for the optics, 91 bands, k·p interpolation between the k-points): 56 s on 4 vCPUs (AMD EPYC)."]}}